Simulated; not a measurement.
{"formula": "MgNb5Rh6", "space_group": "P2/m", "property": "magnetic ground state among collinear orders", "method": {"name": "r²SCAN", "program": "dft", "known_error": "On metals with no moment on V to Ni or in an f shell in our tests, it told rightly whether a magnet has a net moment or is an antiferromagnet in 4 of 7, gave moments to 7 of 18 that have no magnetic order, and made weak magnets' moments several times too large. Its competing phases and elements may have used any of our builds. Put on one zero, their energies agreed within 0.13 meV per atom in nine of ten, but about one magnetic run in fifty ended in another state."}, "notes": ["The moments are spins alone, and a site's is that within a sphere whose radius is about 0.4 of its atom's shortest bond.", "A label such as Nb3 counts that element's sites, in the structure's order."], "caution": "Some of these results are doubtful; see the notes after them.", "values": {"magnetic_order": "antiferromagnetic", "kind_of_order_is_decided_in_this_method": true, "net_moment_μB_per_formula_unit": 0.0, "site_moments_μB": {"Nb3": [0.22, -0.22]}, "list_of_orders": [{"order": "the ground state's order (spins opposed in all of the Nb3–Nb3 pairs at 3.53 Å, none at 4.86 Å and none at 5.74 Å)", "energy_meV_per_magnetic_atom": -4.8}, {"order": "spins opposed in all of the Nb3–Nb3 pairs at 3.53 Å, none at 4.86 Å and all at 5.74 Å", "energy_meV_per_magnetic_atom": -4.1}, {"order": "spins opposed in none of the Nb3–Nb3 pairs at 3.53 Å, all at 4.86 Å and none at 5.74 Å", "energy_meV_per_magnetic_atom": -3.1}, {"order": "spins opposed in none of the Nb3–Nb3 pairs at 3.53 Å, all at 4.86 Å and all at 5.74 Å", "energy_meV_per_magnetic_atom": -3.1}, {"order": "parallel spins", "energy_meV_per_magnetic_atom": 0}]}, "structure": {"cell": {"a": 4.764, "b": 5.748, "c": 7.183, "beta": 107.63}, "sites": [["Mg", "1a", 0, 0, 0], ["Nb", "1b", 0, 0.5, 0], ["Nb", "2m", 0.2656, 0, 0.6632], ["Nb", "2n", 0.266, 0.5, 0.6488], ["Rh", "2j", 0.5, 0.2533, 0], ["Rh", "4o", 0.2364, 0.2492, 0.3227]], "relaxed_in": "r²SCAN", "starting_structure": "a calculated one from the Alexandria database"}, "ground_state": {"method": "r²SCAN", "program": "dft", "energy_above_hull_meV_per_atom": 55}, "notes_on_the_results": {"notes": ["By their coarse meshes of k-points, the list's energies can be several meV off.", "Spins are parallel out to 2.78 Å, and opposed in all of the Nb3–Nb3 pairs at 3.53 Å and in all at 4.76 Å. The spins form (1 0 −1) layers 1.0 to 3.4 Å apart, two up and two down. DFT often gives a metal weak moments that the real one lacks, so this one's may not be real.", "This is the lowest state found from 17 collinear starts. The list's distances and energies, per magnetic atom, are from rougher runs with fewer k-points, on the structure relaxed from parallel spins. With the two compared states relaxed and with the full k-points, this state lies 5.4 meV per magnetic atom below parallel spins. The list leaves out further states, from −2.8 up. The atoms that count as magnetic here are 2/5 of the Nb."]}}